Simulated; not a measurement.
{"step": "Ta(NH2)I* → Ta(NH)I* + H*", "face": "ε-TaN(10-11)", "about": "Part of a network of reactions for the thermal atomic layer deposition of TaN on itself. The slab was cut from the crystal at rev-vdW-DF2's lattice (a = 5.210, c = 2.913 Å), and is 9.2 Å thick, with its lowest 58% of atoms held and N outermost. In rev-vdW-DF2 it had the lowest surface energy of 12 endings with the film's own formula, of 4 low-index faces that aren't polar, each in its smallest cell. In rev-vdW-DF2's tests of this slab with Cl, CO and an adatom, a finer k-mesh than the energies' moved an energy of adsorption by up to 0.02 eV (0.7%), a wider cell (where the site was the same) by 0.006 eV (0.3%), and more held layers by 0.03 eV (1.1%), where the percentages are of those energies' mean size. Vibrations are taken on a rigid slab, so by the reduced mass the stretch of a bond to one of its N, other than H's, can be a quarter or more too low. The film is taken to be this form of the crystal, though it may grow in another, or be amorphous.", "method": "Plane-wave PAW DFT in our DFT code. rev-vdW-DF2 made the structures and vibrations, from starts that learned potentials proposed, and r²SCAN+rVV10, optB88-vdW and RPBE are single points on those structures. optB88-vdW is close kin to rev-vdW-DF2, so their agreement shows little, and RPBE has no dispersion, so it binds large fragments too weakly. A star marks what is adsorbed. Each fragment is alone in its cell on a clean face, where a film that grows is crowded and rough. Energies are electronic, with no zero-point energy unless they say so. The slab is Ta48N48, with its lowest 56 atoms held, in a cell of 1.12 nm² by 25 Å, with a dipole correction. Its k-mesh is 2×2 shifted for structures and 3×3 shifted for energies, which are extrapolated from a Gaussian smearing of 0.2 eV. Each energy had a search for lower electronic states. rev-vdW-DF2's also tested for a magnet, and the other methods have spin only where it found one. Wavenumbers are with the slab held still, so by the reduced mass the stretch of a bond to one of its atoms is too low, by up to about half where that atom is much the lighter. Reactants and products are each at their lowest found, and apart, from runs that aren't among those timed here. Atoms count as bonded within 1.22 times the sum of their covalent radii plus 0.1 Å, and hollows of different stacking aren't told apart.", "search": "The learned potential PET-MAD began 18 scans and 40 guesses with the bonds half made, and refined the lowest, which it also tried at 24 other places. Another learned potential climbed from 32 copies of the lowest tops. DFT tried 4 of the lowest paths, and a lower one may exist. Moves between sites and conformers are taken to be faster than the step. One calculator jumped between all these structures, which is the likely cause of any warning on its trajectory's energy.", "known_errors": ["Against 15 barriers of small molecules on Ru, Rh, Ir and NiAl, derived from measurements (three are those of functionals that match molecular beams, one of them RPBE), the mean absolute error was 0.41 eV (46% of the mean size) in rev-vdW-DF2, 0.50 (55%) in r²SCAN+rVV10, 0.35 (39%) in optB88-vdW and 0.16 (18%) in RPBE. On average rev-vdW-DF2 put the 7 from the gas 0.56 eV (77%) too low, the 5 splittings on the surface 0.29 eV (31%) too low and the 3 recombinations 0.28 eV (22%) too high. In rev-vdW-DF2, 29 differences between them of over 0.2 eV (0.87 on average) were 58% off, and 86% had the right sign. So rev-vdW-DF2 missed our pass mark (0.2 eV and 25%, with differences under 50% off and 85% right in sign). RPBE met it. Trends between faces are barely tested. No measured case had a halogen, a precursor or a large ligand, or was on Mo or a silicide.", "In all 26 whole reactions that were checked against tabulated enthalpies (of metal halides, carbonyls and RuO₄), all four methods put the way from the gaseous precursor to the film too far uphill, by a mean 1.6 to 1.9 eV a molecule (47% to 57% of the mean size). Their spread doesn't show this error, and how it's shared among the steps is unknown.", "A random 162 steps were searched again on PET-MAD alone, about three times as hard and from another seed. In rev-vdW-DF2 its top was over 0.1 eV lower (about 14% of a typical barrier) in 24, and that much higher in 11. Only 10 of the lower ones were converged saddles that lead to the products, and those were at most 0.5 eV lower.", "As a test of the program alone, VASP made r²SCAN+rVV10 single points on the same structures for 1099 steps of smaller fragments without spin. Its barriers differed from our DFT code's by a mean 0.004 eV (0.6% of their mean size), and by at most 0.03."], "outcome": "The top is a saddle that was converged on DFT's forces, with a negative curvature along its mode. DFT relaxations from its two sides gave the structures before and after it. Those could stop at 0.05 eV/Å, so either may be a shelf and no true minimum.", "top_above_the_reactants_eV": {"rev-vdW-DF2": 0.87, "r²SCAN+rVV10": 0.91, "optB88-vdW": 0.91, "RPBE": 0.98, "range": "0.11 eV, 12% of their mean size (0.04 eV without RPBE)"}, "reaction_energy_eV": {"rev-vdW-DF2": -1.01, "r²SCAN+rVV10": -1.1, "optB88-vdW": -1.07, "RPBE": -1.0, "range": "0.10 eV, 10% of their mean size (0.09 eV without RPBE)", "signs": "agree"}, "rates": {"about": "By transition-state theory, at kT/h over the highest in free energy of the top and the two sides, with no tunnelling, diffusion or count of equivalent paths. Where two fragments meet, a constant is per site, and is to be multiplied by both coverages. The adsorbate's atoms vibrate harmonically on a rigid slab, with imaginary modes and those under 50 cm⁻¹ raised to that, which understates the entropy of what is loosely bound.", "°C": [200, 300, 400], "forward": {"rev-vdW-DF2_zero_point_change_to_the_top_eV": -0.2, "rev-vdW-DF2_prefactor_over_the_top_at_300_°C_per_s": "6.7e+12", "log10_rate_constant_per_s": {"rev-vdW-DF2": [5.6, 6.9, 7.8], "r²SCAN+rVV10": [5.2, 6.5, 7.5], "optB88-vdW": [5.1, 6.5, 7.5], "RPBE": [4.4, 5.9, 7.0], "range": [1.2, 1.0, 0.8], "range_without_RPBE": [0.5, 0.4, 0.3]}}, "backward": {"rev-vdW-DF2_zero_point_change_to_the_top_eV": -0.08, "rev-vdW-DF2_prefactor_over_the_top_at_300_°C_per_s": "1.5e+13", "log10_rate_constant_per_s": {"rev-vdW-DF2": [-6.1, -2.6, -0.2], "r²SCAN+rVV10": [-7.5, -3.8, -1.2], "optB88-vdW": [-7.2, -3.6, -1.0], "RPBE": [-7.2, -3.6, -1.1], "range": [1.4, 1.2, 1.0], "range_without_RPBE": [1.4, 1.2, 1.0]}}}, "in_rev-vdW-DF2": {"apart": {"Ta(NH2)I*": "Ta to 2 N and 4 Ta; N to 1 Ta", "Ta(NH)I*": "Ta to 1 N and 4 Ta; N to 2 Ta", "H*": "H to 2 Ta"}, "along_the_path": {"before": {"eV_against_the_top_on_the_structures_mesh": -0.89, "parting_N3–H4_Å": 1.03, "bonded": "Ta to 2 N and 4 Ta; N to 1 Ta"}, "top": {"eV_against_the_top_on_the_structures_mesh": 0.0, "parting_N3–H4_Å": 1.43, "bonded": "Ta to 2 N and 4 Ta; N to 1 Ta; H to 2 Ta"}, "after": {"eV_against_the_top_on_the_structures_mesh": -1.18, "parting_N3–H4_Å": 3.48, "bonded": "Ta to 2 N and 4 Ta; N to 2 Ta; H to 2 Ta"}}, "at_the_top": {"bonds_to_the_slab_Å": {"Ta1–N(s)": [2.06, 2.14], "Ta1–Ta(s)": [2.82, 3.03, 3.17, 3.38], "N3–Ta(s)": [2.15], "H4–Ta(s)": [2.11, 2.25]}, "own_bonds_Å": {"Ta1–I2": 2.69, "Ta1–N3": 2.01, "N3–H5": 1.02}, "bader_charge_e": 0.01, "bader_charges_e": {"Ta1": 1.54, "I2": -0.51, "N3": -1.29, "H4": -0.12, "H5": 0.4}, "work_function_eV": {"clean": 4.28, "with_it": 4.56}, "d_band_centre_of_the_bonded_atoms_when_clean_eV": 0.95, "largest_move_of_a_slab_atom_Å": 0.11, "wavenumbers_cm-1": "1308i 14 31 92 104 147 205 223 461 607 648 743 911 1140 3413", "structure_Å": "Ta1 0.00 0.00 1.07; I2 -0.87 -0.32 3.60; N3 1.78 0.90 1.36; H4 2.09 1.97 0.46; H5 2.36 1.07 2.19; Ta(s) -1.54 0.17 -1.28; Ta(s) 0.45 -2.47 -0.85; Ta(s) 0.44 2.75 -0.84; N(s) 0.51 0.69 -0.88; Ta(s) 2.60 0.15 -0.47; N(s) -1.08 -1.44 0.08"}}, "run_times": ["a search for a fragment's poses with the learned potential PET-MAD (101 atoms): 611 s on 16 vCPUs (AMD EPYC).", "a search for a step's saddles with the learned potential PET-MAD (101 atoms): 1,252 s on 16 vCPUs (AMD EPYC).", "rev-vdW-DF2 search for a saddle and its ends in our DFT code, with the learned potential PET-MAD choosing the steps, 2 runs (101 atoms): 1,081 to 1,595 s each on 16 vCPUs (AMD EPYC).", "rev-vdW-DF2 relaxation of a slab in our DFT code (96 atoms): 72 s on 16 vCPUs (AMD EPYC).", "rev-vdW-DF2 single point on a slab in our DFT code, with a search for lower electronic states, 3 runs (96 to 101 atoms): 51 to 1,107 s each on 16 vCPUs (Intel Xeon).", "r²SCAN+rVV10 single point on a slab in our DFT code, with a search for lower electronic states, 2 runs (96 to 101 atoms): 514 to 747 s each on 16 vCPUs (Intel Xeon).", "optB88-vdW single point on a slab in our DFT code, with a search for lower electronic states, 2 runs (96 to 101 atoms): 78 to 104 s each on 16 vCPUs (AMD EPYC).", "RPBE single point on a slab in our DFT code, with a search for lower electronic states, 2 runs (96 to 101 atoms): 90 to 153 s each on 16 vCPUs (Intel Xeon).", "searches for saddles and their ends with a learned potential, and not DFT (101 atoms): 39 s on one shared H100.", "rev-vdW-DF2 force constants of an adsorbate by finite differences in our DFT code (101 atoms): 624 s on 16 vCPUs (AMD EPYC)."]}